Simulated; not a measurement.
{"formula": "BaAu2SbSe4", "space_group": "I222", "property": "orbital make-up of the electronic states", "method": {"name": "r²SCAN+rVV10, with Löwdin's projections of the states", "program": "our DFT code", "known_error": "In our tests on 61 crystals, our DFT code and VASP agreed within 0.05 eV on a centre and 1 point on a share nine times in ten, but another choice of orbitals often changes a share by 10 to 60% of itself, and typically moves a centre by 0.1 eV, or by 0.3 for an early metal's d and 0.7 for a metal's p."}, "notes": ["Our DFT code projects the states on free atoms' orbitals, made orthogonal by Löwdin's method, and our own script averages over energy, so counts and shares are approximate.", "A shell's centre is the mean energy of the middle 80% of its filled states, over all its element's atoms, and its marks are the means around their 10% and 90% points. Its count includes its share of the bonds, so a formally empty shell has one too.", "Energies are from the Fermi level, and states are counted down to −12 eV, or −17 for Ba 5p, Sb 5s, Sb 5p and Se 4p. A shell may have gaps between its marks, so its centre is a mean and needn't be a level. Weight in a distant band can pull a mark far out, and the centre too.", "Densities of states are of both spins, and are converged to about 5%, except beside narrow peaks and in dips. Those at the Fermi level are averaged over about 0.1 eV, so beside a steep edge they take in its tail.", "The rest of the states lies in shells that aren't named, such as most elements' outer s, or in no orbital, as between the atoms. Most metals' empty p shells aren't projected on, so their neighbours' counts and shares take in part of that weight.", "The empty d shell of Ba is projected on for the shares, and not for the counts.", "The d shell of Ba is wide enough to take in part of the neighbours' states, so its weight at the Fermi level can be too high.", "These states are calculated without spin–orbit coupling, which would split Au 5d, Ba 5p, Sb 5p and Se 4p."], "caution": "The crystal's structure or ground state is in some doubt; see the notes after the results.", "structure": {"cell": {"a": 6.837, "b": 8.07, "c": 8.426}, "sites": [["Ba", "2a", 0, 0, 0], ["Au", "4j", 0, 0.5, 0.1752], ["Sb", "2c", 0, 0, 0.5], ["Se", "8k", 0.2205, 0.189, 0.3133]], "relaxed_in": "r²SCAN+rVV10", "starting_structure": "a calculated one from the Alexandria database"}, "values": {"filled_shells": {"Ba 5p": {"electrons_per_atom": 6.0, "centre_eV": -13.59, "lower_mark_eV": -14.2, "upper_mark_eV": -13.1}, "Au 5d": {"electrons_per_atom": 9.6, "centre_eV": -3.67, "lower_mark_eV": -5.2, "upper_mark_eV": -2.0}, "Sb 5s": {"electrons_per_atom": 1.8, "centre_eV": -9.67, "lower_mark_eV": -14.4, "upper_mark_eV": -2.4}, "Sb 5p": {"electrons_per_atom": 2.5, "centre_eV": null, "lower_mark_eV": null, "upper_mark_eV": -2.5}, "Se 4p": {"electrons_per_atom": 4.7, "centre_eV": -3.24, "lower_mark_eV": -5.9, "upper_mark_eV": -1.3}}, "states_at_the_fermi_level_per_eV_per_atom": 0.32, "mean_states_per_eV_per_atom_in_ranges_from_the_fermi_level": {"−1.5 to 0 eV": 0.3, "−0.3 to 0 eV": 0.37, "0 to 0.3 eV": 0.32, "0 to 1.5 eV": 0.12}, "shares_at_the_fermi_level_percent": {"Se 4p": 65, "Sb 5s": 16, "Au 5d": 7, "Ba 5d": 4, "Sb 5p": 1, "the rest": 7}, "states_at_the_fermi_level_per_eV_per_atom_of_its_element": {"Ba 5d": 0.095, "Au 5d": 0.087, "Sb 5s": 0.42, "Sb 5p": 0.023, "Se 4p": 0.42}}, "ground_state": {"method": "r²SCAN+rVV10", "program": "our DFT code", "energy_above_hull_meV_per_atom": 120, "magnetic_order": "ferromagnetic", "kind_of_order_is_decided_in_this_method": false}, "notes_on_the_results": {"notes": ["Part of Sb 5p lies far down, among the s bands, which pull its lower mark down to −12.4 eV, and can pull its centre too, which comes out at −5.14 eV, so neither is given as a value.", "Within 1.5 eV of the Fermi level the density of states, per eV and atom and averaged over about 0.1 eV, is highest (0.83) at the lower end of that range. Unaveraged, it is under 0.002, as in a gap or a very light band, from about +0.43 to +0.98 eV.", "The remaining notes are on the crystal's structure and ground state.", "The magnetic order is undecided, since no order with opposed spins was tried. DFT often gives a metal weak moments that the real one lacks, so this one's may not be real.", "Spin–orbit coupling takes the ground state's density of states at the Fermi level from 0.32 to 0.66 per eV per atom. So large a change may come from a sharp peak, and is then unreliable."]}, "run_times": {"this_property": ["Our DFT code, r²SCAN+rVV10 single point with density of states, 2 runs (8 atoms, 7×7×7 k-mesh, 13×13×13 k-mesh for the density of states, spin-polarised): 2.2 to 3.6 min each on 16 vCPUs.", "Of these, the runs added for the analysis of the shells (methods run: r²SCAN+rVV10) used 57 vCPU-minutes.", "Of these, the runs added for the analysis of the Fermi level (methods run: r²SCAN+rVV10) used 35 vCPU-minutes.", "A calculation may also rest on runs that weren't added for it."]}}